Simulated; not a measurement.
{"formula": "ScCoZn2", "space_group": "Cmcm", "property": "magnetic ground state among collinear orders", "method": {"name": "r²SCAN", "program": "dft", "known_error": "On metals of V to Ni other than oxides and halides in our tests, it told rightly whether a magnet has a net moment or is an antiferromagnet in 82 of 96, made strong magnets' net moments 14% too large on average, and gave moments to 13 of 22 that have no magnetic order. Its competing phases and elements may have used any of our builds. Put on one zero, their energies agreed within 0.13 meV per atom in nine of ten, but about one magnetic run in fifty ended in another state."}, "notes": ["The moments are spins alone, and a site's is that within a sphere whose radius is about 0.4 of its atom's shortest bond.", "r²SCAN puts the magnetic metals Cr, Fe and Co too low in energy beside many of their compounds, so one that has been made can seem unstable, most of all where that element is among its competing phases.", "Plain r²SCAN's moments in the antiferromagnetic metals that we tested were about right where the measured ones are large, but 1 to 2 μB too high where those are about 2 μB or less. Plain r²SCAN also gives moments, small or large, to many metals that have no magnetic order."], "caution": "Some of these results are doubtful; see the notes after them.", "values": {"magnetic_order": "antiferromagnetic", "kind_of_order_is_decided_in_this_method": true, "net_moment_μB_per_formula_unit": 0.0, "site_moments_μB": {"Co": [1.21, -1.21]}, "list_of_orders": [{"order": "the ground state's order (spins opposed in none of the Co–Co pairs at 3.49 Å, all at 4.28 Å and all at 4.84 Å)", "energy_meV_per_magnetic_atom": -11.6}, {"order": "spins opposed in none of the Co–Co pairs at 3.49 Å, half at 4.28 Å and none at 4.84 Å", "energy_meV_per_magnetic_atom": -2.4}, {"order": "parallel spins", "energy_meV_per_magnetic_atom": 0}, {"order": "spins opposed in none of the Co–Co pairs at 3.49 Å, all at 4.28 Å and none at 4.84 Å", "energy_meV_per_magnetic_atom": 9.5}, {"order": "spins opposed in all of the Co–Co pairs at 3.49 Å, half at 4.28 Å and half at 4.84 Å", "energy_meV_per_magnetic_atom": 72}]}, "structure": {"cell": {"a": 3.517, "b": 9.056, "c": 7.66}, "sites": [["Sc", "4c", 0, 0.0629, 0.25], ["Co", "4c", 0, 0.7787, 0.25], ["Zn", "8f", 0, 0.3544, 0.0426]], "relaxed_in": "r²SCAN", "starting_structure": "a calculated one from the Alexandria database"}, "ground_state": {"method": "r²SCAN", "program": "dft", "energy_above_hull_meV_per_atom": 98}, "notes_on_the_results": {"notes": ["By their coarse meshes of k-points, the list's energies can be several meV off.", "Spins are parallel out to 3.52 Å, and opposed in all of the Co–Co pairs at 4.25 Å and in all at 4.86 Å. The spins form alternating (011) layers, 2.9 Å apart.", "This is the lowest state found from 17 collinear starts. The list's distances and energies, per Co, are from rougher runs with fewer k-points, on the structure to which parallel spins first relaxed. With the two compared states relaxed and with the full k-points, this state lies 8.8 meV per Co below parallel spins. The list leaves out further states, from +16.6 up."]}}